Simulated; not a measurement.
{"formula": "BiNiO3", "space_group": "R3", "property": "lattice thermal conductivity", "of": {"temperature_K": 600}, "method": {"name": "the phonons' Boltzmann equation with three-phonon, four-phonon and isotope scattering but none by spins, and wave-like tunnelling between branches, on forces from r²SCAN+U", "program": "The DFT code, phono3py 4.13 and FourPhonon 1.3, with our own scripts for the force constants", "known_error": "In our test of r²SCAN near 300 K on 7 crystals with such strongly damped phonons, it was typically a factor of 1.4 from the measured value, and mostly too low. None of those was a metal or a magnet, or held hydrogen."}, "notes": ["The crystal is taken as perfectly ordered, and any mixing of its elements on one kind of site, as in a solid solution, would usually lower the conductivity, and greatly if their masses differ widely.", "The conductivity is a mean over directions, for the perfect lattice as it is at 0 K, whether or not that survives to this temperature.", "The force constants were fitted to the forces in 142 randomly displaced supercells, with Born charges found by perturbation theory with PBEsol+U, on the crystal as relaxed in that, with a U of 6.2 eV on Ni.", "The forces are those of the ferrimagnetic state that was calculated, at 0 K. Heat that the spins carry is left out, and so is their scattering of phonons. That scattering would lower the lattice's part, above all where the spins are disordered. In our test at 300 K, MnF₂, MnO and MnTe, and NiO and Fe₂O₃ with a U, came out at 0.7 to 1.4 times their measured conductivities, but Cr₂O₃ at 3.4 times.", "The strongest bonds set the cubic forces' share, which says little of a loosely held atom.", "The carriers' medians are weighted by the heat that each mode carries, and that of the free path needn't be the product of the other two. These medians follow whichever modes still carry the heat, so more scattering can raise them.", "Branches are counted from the lowest at each wavevector.", "The phonons' mesh has 1,089 wavevectors, and a listed mode's share of the heat is that of all its equivalent wavevectors together. The modes nearest Γ also stand for the longer waves that the mesh misses, so their shares, and those of the lowest frequencies, depend on the mesh.", "Tunnelling between branches is in the conductivity, and is left out of the shares of the heat and of the medians.", "The grains' walls are taken to scatter every phonon. The values by axis within one grain have the bulk crystal's tunnelling.", "An element's sites are numbered in the order in which the structure lists them.", "The heat capacity and the diffusivity too are the vibrations' alone.", "Wavevectors q are in the reciprocal axes of the conventional cell.", "The vibrations are calculated without spin–orbit coupling, which can shift them with such heavy atoms.", "The remaining notes are on the crystal's structure and ground state.", "In our tests on oxides of divalent Mn or Ni, the gap in r²SCAN with a U was mostly too narrow, by up to 1.8 eV.", "r²SCAN+U can choose the wrong magnetic order, or give one to a crystal that really has none."], "caution": "Some of these results are doubtful; see the notes after them.", "values": {"conductivity_W_per_m_K": 2.7, "conductivity_by_axis_W_per_m_K": {"a": 2.8, "b": 2.8, "c": 2.5}, "isotopically_pure_conductivity_W_per_m_K": 2.7, "conductivity_in_100_nm_grains_W_per_m_K": 2.0, "conductivity_by_axis_within_one_100_nm_grain_W_per_m_K": {"a": 2.1, "b": 2.1, "c": 1.9}, "frequency_below_which_heat_is_carried_in_100_nm_grains_cm-1": {"50%": 53, "90%": 125}, "percent_of_heat_by_the_lowest_three_branches_in_100_nm_grains": 85, "lattice_thermal_diffusivity_mm2_per_s": 0.83, "isochoric_heat_capacity_MJ_per_m3_K": 3.19, "heat_carriers": {"median_free_path_nm": 31, "median_speed_km_per_s": 2.4, "median_lifetime_ps": 10, "percent_of_heat_capacity_that_carries_half_the_heat": 0.39}, "frequency_below_which_heat_is_carried_cm-1": {"50%": 46, "90%": 95}, "percent_of_heat_by_frequency_cm-1": {"0 to 25": 16, "25 to 50": 43, "50 to 75": 27, "75 to 100": 5, "100 to 125": 2, "125 to 150": 0, "150 to 175": 0, "175 to 200": 1, "200 to 225": 1, "over 225": 4}, "percent_of_heat_by_branch": {"1": 31, "2": 26, "3": 32, "4": 1, "5": 1, "6": 1, "7 to 30": 7}, "modes_that_carry_the_most_heat": [{"branch": 3, "at": "q = (1/11, 0, 0)", "equivalent_wavevectors": 6, "frequency_cm-1": 34, "speed_km_per_s": 5.2, "lifetime_ps": 28, "percent_of_heat": 10.0}, {"branch": 1, "at": "q = (1/11, 0, 0)", "equivalent_wavevectors": 6, "frequency_cm-1": 16, "speed_km_per_s": 2.6, "lifetime_ps": 41, "percent_of_heat": 3.8}, {"branch": 1, "at": "q = (0, 1/11, 1/3)", "equivalent_wavevectors": 6, "frequency_cm-1": 25, "speed_km_per_s": 2.4, "lifetime_ps": 44, "percent_of_heat": 3.5}, {"branch": 2, "at": "q = (1/11, 0, 0)", "equivalent_wavevectors": 6, "frequency_cm-1": 18, "speed_km_per_s": 2.8, "lifetime_ps": 32, "percent_of_heat": 3.3}, {"branch": 3, "at": "q = (0, 0, 1/3)", "equivalent_wavevectors": 2, "frequency_cm-1": 34, "speed_km_per_s": 4.2, "lifetime_ps": 29, "percent_of_heat": 3.3}, {"branch": 1, "at": "q = (1/11, 0, 1/3)", "equivalent_wavevectors": 6, "frequency_cm-1": 25, "speed_km_per_s": 2.4, "lifetime_ps": 37, "percent_of_heat": 3.0}, {"branch": 3, "at": "q = (1/11, 0, 1/3)", "equivalent_wavevectors": 6, "frequency_cm-1": 48, "speed_km_per_s": 4.5, "lifetime_ps": 10, "percent_of_heat": 2.9}, {"branch": 3, "at": "q = (1/11, 1/11, 0)", "equivalent_wavevectors": 6, "frequency_cm-1": 57, "speed_km_per_s": 4.7, "lifetime_ps": 11, "percent_of_heat": 2.7}], "heat_capacity_weighted_anharmonic_linewidth_percent_of_frequency": 5.4, "cubic_forces_at_classical_thermal_displacements_percent_of_harmonic": 24, "four_phonon_percent_of_heat_carrying_phonons_scattering": 9, "tunnelling_percent_of_conductivity": 18}, "structure": {"cell": {"a": 5.439, "c": 14.417}, "sites": [["Bi", "3a", 0, 0, 0], ["Bi", "3a", 0, 0, 0.4866], ["Ni", "3a", 0, 0, 0.205], ["Ni", "3a", 0, 0, 0.7015], ["O", "9b", 0.0343, 0.6861, 0.2758], ["O", "9b", 0.0787, 0.356, 0.7708]], "relaxed_in": "r²SCAN+U (U = 2.4 eV on Ni)", "starting_structure": "a calculated one from the Alexandria database"}, "ground_state": {"method": "r²SCAN+U", "program": "dft", "energy_above_hull_meV_per_atom": 37, "magnetic_order": "ferrimagnetic"}, "notes_on_the_results": {"notes": ["The conductivity would be 8% higher without four-phonon scattering, and unchanged in the relaxation-time approximation.", "Our own correction for the longest sound waves, which phono3py's mesh samples poorly, gives 13% of the conductivity.", "Tunnelling isn't calculated again for the mean values without four-phonon scattering, with one isotope of each element and in grains, but is held at 0.49 W/(m K).", "By the fitted force constants, the lowest optical mode at Γ is 112 cm⁻¹, moving the atoms mostly along c, with 83% of its kinetic energy on Bi (59% on Bi2 and 24% on Bi1) and 12% on Ni (12% on Ni1); and the lowest mode of the waves that double the cell, at q = (0, 1/2, 1), is 66 cm⁻¹, with 85% of its kinetic energy on Bi (71% on Bi2 and 14% on Bi1).", "At 600 K its phonons are strongly damped. Heat then also shifts their frequencies, which is left out, and can change the value by a third or more.", "A separate calculation of its harmonic spectrum, by frozen waves, found no imaginary mode at its own wavevectors.", "The remaining notes are on the crystal's structure and ground state.", "Its opposed Ni moments are equal, as in an antiferromagnet, and it counts as ferrimagnetic only because no symmetry relates their sites."]}, "run_times": {"this_property": ["Drawing of randomly displaced supercells: 2 s on 4 vCPUs (AMD EPYC).", "r²SCAN+U single point, 124 runs (spin-polarised): from 15 s (30 atoms, 18 k-points) to 68 s (50 atoms, 20 k-points) on 16 vCPUs (AMD EPYC), summing to 57 min.", "r²SCAN+U single point, 22 runs (30 atoms, 12 k-points, spin-polarised): 26 to 60 s each on 4 vCPUs (AMD EPYC), summing to 16 min.", "PBEsol+U single point, 3 runs (10 atoms, spin-polarised): from 14 s (98 k-points) to 39 s (400 k-points) on 4 vCPUs (AMD EPYC), summing to 85 s.", "PBEsol+U relaxation (10 atoms, 162 k-points, spin-polarised, 6 steps): 12 s on 16 vCPUs (AMD EPYC).", "PBEsol+U single point with band energies (10 atoms, 7×7×7 k-mesh, bands at 174 k-points, spin-polarised): 39 s on 16 vCPUs (AMD EPYC).", "PBEsol+U single point with band energies, 2 runs (10 atoms, 7×7×7 k-mesh, spin-polarised): 31 s (bands at 15 k-points) and 37 s (bands at 33 k-points) on 4 vCPUs (AMD EPYC).", "PBEsol+U DFPT permittivity and Born charges with their ground state (10 atoms, 6×6×6 k-mesh, 6×6×6 k-mesh for the field's response in a reduced basis, 800-point k-mesh for the sum of the electric susceptibility, spin-polarised): 4.0 min on 16 vCPUs (AMD EPYC).", "phono3py and FourPhonon, phonon Boltzmann transport with three-phonon scattering and randomly sampled four-phonon processes, after a fit of force constants to given forces (10 atoms, 1,089 three-phonon q-points): 3.6 min on 16 vCPUs (AMD EPYC).", "Together these used 19 vCPU-hours."]}}